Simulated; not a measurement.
{"formula": "Cu2Au2Ga", "space_group": "Cmc2_1", "property": "Bader charges", "method": {"name": "r²SCAN, with Bader's analysis of the density", "program": "our DFT code", "known_error": "In our tests on over 100 crystals, our DFT code's and VASP's mean charges of an element differed by 0.01 e in the median, and by about 0.3 e at most, in perchlorates, where our DFT code's match a calculation with all the electrons."}, "notes": ["Sites are numbered by element in the order of the structure's list, and are given only where an element's atoms differ by 0.05 e or more.", "A Bader charge is not an oxidation state: in a salt it's usually smaller, and in an alloy it also counts how the atoms share the space.", "Our own script averages the atoms' charges, and gives any maximum of the density on a bond between two like atoms of a non-metal or metalloid to those atoms.", "Electrons between the atoms, as in an electride, count as an atom's unless the density has a maximum there.", "The values leave out spin–orbit coupling."], "caution": "The crystal's structure or ground state is in some doubt; see the notes after the results.", "values": {"mean_charges_e": {"Cu": 0.21, "Au": -0.5, "Ga": 0.58}, "charges_of_unlike_sites_e": {"Cu1": 0.25, "Cu2": 0.17, "Au1": -0.53, "Au2": -0.47}, "mean_basin_volumes_Å3": {"Cu": 11.6, "Au": 19.2, "Ga": 12.8}}, "structure": {"cell": {"a": 3.881, "b": 14.207, "c": 5.396}, "sites": [["Cu", "4a", 0, 0.1101, 0], ["Cu", "4a", 0, 0.324, 0.2584], ["Au", "4a", 0, 0.2938, 0.7514], ["Au", "4a", 0, 0.493, 0.7579], ["Ga", "4a", 0, 0.109, 0.509]], "relaxed_in": "r²SCAN", "starting_structure": "a calculated one from the Alexandria database"}, "ground_state": {"method": "r²SCAN", "program": "our DFT code", "energy_above_hull_meV_per_atom": 65, "magnetic_order": "none"}, "notes_on_the_results": {"notes": ["The remaining notes are on the crystal's structure and ground state.", "Another structure of this formula, one from Alexandria in space group C2/c, lies 43 meV per atom below the crystal."]}, "run_times": {"this_property": ["Our DFT code, r²SCAN single point with Bader charges (10 atoms, 640 k-points): 1.8 min on 4 vCPUs (Intel Xeon)."]}}